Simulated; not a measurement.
{"formula": "Cu2CdSnS4", "space_group": "I-42m", "property": "core-level shift in X-ray photoemission", "of": {"line": "Sn 3d", "reference": "white tin, in space group 141"}, "method": {"name": "r²SCAN without spin–orbit coupling, with a core electron taken out of one atom in a supercell of 64 atoms, and the valence electrons relaxed (ΔSCF). Our own script subtracts the reference crystal's result", "program": "VASP 6.6.1, with our DFT code and pydefect 0.10.1 for a charged supercell's images", "known_error": "In our tests on 31 lines of mostly covalent crystals with a gap and no oxygen or halogen, it missed the measured shifts by 0.3 eV on average, usually too high, and by about 0.9 in diamond, AlN and ZnS, while in ionic oxides most shifts were about 1 eV too high."}, "notes": ["The hole leaves the supercell charged. The screening part includes a correction of +0.19 eV for its periodic images, with the electrons' permittivity of 9.4 to 10.9 that our DFT code gives in r²SCAN.", "Counted from the valence band's top, as the known error's measurements of such crystals are too, a shift tells as much of that top as of the atom's charge. Counted from the Fermi level, as most spectra are, the line would lie higher by up to that top's real distance from the conduction band. The top is r²SCAN's, whose error differs between kinds of state, so a small shift between two crystals with unlike tops may be the functional's.", "A positive shift is a higher binding energy than the reference's. The initial-state part is from the level's depth in the ground state, and the screening part is positive where the hole is screened less well than in the reference. Satellites, vibrations and surfaces are left out.", "The level's depth is from the crystal's own cell, and the screening part from two runs of the supercell with the same settings, with the hole and without. There the hole's atom is a species of its own, and the others may have softer PAW files.", "The reference was calculated at its measured structure.", "The remaining notes are on the crystal's structure and ground state.", "r²SCAN puts Cu's and Ag's filled d levels too high, so such a compound's gap is typically 0.6 to 1.1 eV too narrow, and can close."], "structure": {"cell": {"a": 5.582, "c": 10.882}, "sites": [["Cu", "4d", 0, 0.5, 0.25], ["Cd", "2a", 0, 0, 0], ["Sn", "2b", 0, 0, 0.5], ["S", "8i", 0.2416, 0.2416, 0.3603]], "relaxed_in": "r²SCAN", "starting_structure": "a calculated one from the Materials Project"}, "values": {"binding_energy_from_the_valence_band_top_eV": 486.3, "binding_energy_shift_eV": 1.4, "initial_state_part_eV": 0.73, "screening_part_eV": 0.66, "counted_from": "the valence band's top", "reference_counted_from": "the Fermi level"}, "ground_state": {"method": "r²SCAN", "program": "our DFT code", "energy_above_hull_meV_per_atom": 6, "magnetic_order": "none"}, "run_times": {"this_property": ["Our DFT code, r²SCAN DFPT permittivity and Born charges with their ground state (8 atoms, 200 k-points, 10×10×10 k-mesh for the density and further k-points of its own for the field's response): 50 s on 16 vCPUs (AMD EPYC).", "pydefect, image-charge correction: 2 s on 4 vCPUs (AMD EPYC).", "Its runs, timed or not, include those on its reference."]}}